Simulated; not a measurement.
{"formula": "Ca3Ce2HfN6", "space_group": "C2/m", "property": "Bader charges", "method": {"name": "r²SCAN, with Bader's analysis of the density", "program": "our DFT code", "known_error": "In our tests on over 100 crystals, our DFT code's and VASP's mean charges of an element differed by 0.01 e in the median, and by about 0.3 e at most, in perchlorates, where our DFT code's match a calculation with all the electrons."}, "notes": ["A Bader charge is not an oxidation state: in a salt it's usually smaller, and in an alloy it also counts how the atoms share the space.", "Our own script averages the atoms' charges, and gives any maximum of the density on a bond between two like atoms of a non-metal or metalloid to those atoms.", "The values leave out spin–orbit coupling.", "The remaining notes are on the crystal's structure and ground state.", "The gap in r²SCAN is typically 20 to 30% too narrow, by our tests."], "structure": {"cell": {"a": 6.009, "b": 10.416, "c": 5.995, "beta": 109.49}, "sites": [["Ca", "2a", 0, 0, 0], ["Ca", "4g", 0, 0.3374, 0], ["Ce", "4h", 0, 0.167, 0.5], ["Hf", "2d", 0, 0.5, 0.5], ["N", "4i", 0.2556, 0, 0.717], ["N", "8j", 0.2309, 0.3419, 0.7191]], "relaxed_in": "r²SCAN", "starting_structure": "a calculated one from the Alexandria database"}, "values": {"mean_charges_e": {"Ca": 1.45, "Ce": 1.98, "Hf": 2.35, "N": -1.78}, "mean_basin_volumes_Å3": {"Ca": 12.3, "Ce": 16.3, "Hf": 11.2, "N": 16.0}}, "ground_state": {"method": "r²SCAN", "program": "our DFT code", "energy_above_hull_meV_per_atom": 16, "magnetic_order": "none"}, "run_times": {"this_property": ["Our DFT code, r²SCAN single point with Bader charges (12 atoms, 252 k-points): 74 s on 4 vCPUs (Intel Xeon)."]}}